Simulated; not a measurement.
{"formula": "Ca3In2Ge3O12", "space_group": "Ia-3d", "property": "band gap under pressure", "method": {"name": "r²SCAN, from cells of slightly less and more volume with the shape and atoms relaxed, at 0 K", "program": "dft", "known_error": "In our tests of r²SCAN on nine mostly stiff crystals without moments, the gap's dE/d ln V was on average 1.0 eV from the measured one and its dE/dP 7 meV per GPa, though a soft crystal's error per GPa can be many times that."}, "notes": ["The remaining notes are on the crystal's structure and ground state.", "The gap in r²SCAN is typically 20 to 30% too narrow, by our tests."], "structure": {"cell": {"a": 12.602}, "sites": [["Ca", "24c", 0.125, 0, 0.25], ["In", "16a", 0, 0, 0], ["Ge", "24d", 0.375, 0, 0.25], ["O", "96h", 0.0349, 0.0552, 0.6578]], "relaxed_in": "r²SCAN", "starting_structure": "a calculated one from the Materials Project"}, "values": {"gap_slope_with_pressure_meV_per_GPa": 41.7, "gap_slope_with_log_volume_eV": -5.42, "least_direct_gap_slope_with_log_volume_eV": -5.42, "hydrostatic_bulk_modulus_GPa": 130}, "ground_state": {"method": "r²SCAN", "program": "dft", "energy_above_hull_meV_per_atom": 0, "band_gap_eV": 3.53, "magnetic_order": "none"}, "notes_on_the_results": {"notes": ["With 2% less and more volume (steps of 0.02 in ln V), and the shape and atoms relaxed, the pressure changes by +2.73 and −2.47 GPa, which is a bulk modulus of 130 GPa.", "The r²SCAN gap changes by +108 meV when squeezed and by −109 meV when stretched, so dE/d ln V is −5.42 eV and dE/dP is 41.7 meV per GPa.", "The gap stays direct, so the least direct gap has nearly the same slope."]}, "run_times": {"this_property": ["r²SCAN relaxation in a fixed cell, 3 runs (80 atoms, 4×4×4 k-mesh): from 38 s (1 step) to 2.1 min (4 steps) on 16 vCPUs (Intel Xeon), summing to 3.8 min.", "r²SCAN single point with band energies, 3 runs (80 atoms, 3×3×3 k-mesh, bands at 16 k-points): 37 to 42 s each on 16 vCPUs (Intel Xeon), summing to 2.0 min.", "Together these used 92 vCPU-minutes."]}}